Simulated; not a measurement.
{"formula": "C18H20N8O2Pt", "space_group": "P-1", "property": "orbital make-up of the electronic states", "method": {"name": "r²SCAN+rVV10, with Löwdin's projections of the states", "program": "our DFT code", "known_error": "In our tests on 61 crystals, our DFT code and VASP agreed within 0.05 eV on a centre and 1 point on a share nine times in ten, but another choice of orbitals often changes a share by 10 to 60% of itself, and typically moves a centre by 0.1 eV, or by 0.3 for an early metal's d and 0.7 for a metal's p."}, "notes": ["Our DFT code projects the states on free atoms' orbitals, made orthogonal by Löwdin's method, and our own script averages over energy, so counts and shares are approximate.", "A shell's centre is the mean energy of the middle 80% of its filled states, over all its element's atoms, and its marks are the means around their 10% and 90% points. Its count includes its share of the bonds, so a formally empty shell has one too.", "What a shell has below the lowest energy that is counted, as in the 2s bands of N, O and F, is left out, so its count can be short.", "Energies are from the valence-band top, and states are counted down to −12 eV. A shell may have gaps between its marks, so its centre is a mean and needn't be a level. Weight in a distant band can pull a mark far out, and the centre too.", "The shares of the highest filled and the lowest empty state are means over any states that are degenerate with them. Those within 0.3 eV can differ, since a flatter band nearby can outweigh that state.", "The rest of the states lies in shells that aren't named, such as most elements' outer s, or in no orbital, as between the atoms. Most metals' empty p shells aren't projected on, so their neighbours' counts and shares take in part of that weight.", "These states are calculated without spin–orbit coupling, which would split Pt 5d.", "The remaining notes are on the crystal's structure and ground state.", "In a crystal of molecules, the gap in r²SCAN+rVV10 was typically 35 to 45% narrower than by G₀W₀ in our tests.", "With spin–orbit coupling a gap in r²SCAN+rVV10 is usually too narrow, so it needn't be nearer the real one than the gap without."], "structure": {"cell": {"a": 4.506, "b": 10.385, "c": 10.81, "alpha": 68.81, "beta": 79.78, "gamma": 88.81}, "sites": [["Pt", "1a", 0, 0, 0], ["C", "2i", 0.1127, 0.1784, 0.8508], ["C", "2i", 0.1679, 0.6442, 0.5406], ["C", "2i", 0.157, 0.8573, 0.5924], ["C", "2i", 0.231, 0.0534, 0.115], ["C", "2i", 0.2665, 0.7969, 0.485], ["C", "2i", 0.3048, 0.6442, 0.7497], ["C", "2i", 0.3235, 0.6144, 0.9859], ["C", "2i", 0.4064, 0.5693, 0.878], ["C", "2i", 0.4173, 0.5458, 0.1072], ["O", "2i", 0.4141, 0.1852, 0.5446], ["N", "2i", 0.1774, 0.2824, 0.7601], ["N", "2i", 0.2503, 0.5761, 0.673], ["N", "2i", 0.2696, 0.7779, 0.7148], ["N", "2i", 0.3682, 0.0819, 0.1836], ["H", "2i", 0.0762, 0.3665, 0.4523], ["H", "2i", 0.0893, 0.1458, 0.3861], ["H", "2i", 0.1687, 0.8506, 0.3953], ["H", "2i", 0.1817, 0.7018, 0.9759], ["H", "2i", 0.2416, 0.9639, 0.5611], ["H", "2i", 0.2417, 0.4699, 0.711], ["H", "2i", 0.2798, 0.5936, 0.4732], ["H", "2i", 0.373, 0.831, 0.7614], ["H", "2i", 0.3413, 0.209, 0.6237], ["H", "2i", 0.349, 0.5815, 0.1901]], "relaxed_in": "r²SCAN+rVV10", "starting_structure": "a measured one from the Crystallography Open Database"}, "values": {"filled_shells": {"Pt 5d": {"electrons_per_atom": 8.6, "centre_eV": -2.17, "lower_mark_eV": -6.9, "upper_mark_eV": -0.2}, "C 2p": {"electrons_per_atom": 2.6, "centre_eV": -4.77, "lower_mark_eV": -8.7, "upper_mark_eV": -1.6}, "O 2p": {"electrons_per_atom": 4.7, "centre_eV": -3.54, "lower_mark_eV": -8.3, "upper_mark_eV": -0.8}, "N 2p": {"electrons_per_atom": 3.6, "centre_eV": -3.77, "lower_mark_eV": -8.7, "upper_mark_eV": -0.8}, "H 1s": {"electrons_per_atom": 0.6, "centre_eV": -5.82, "lower_mark_eV": -9.5, "upper_mark_eV": -2.4}}, "shares_within_0.3_eV_of_the_valence_band_top_percent": {"Pt 5d": 66, "N 2p": 13, "C 2p": 7, "the rest": 15}, "shares_within_0.3_eV_of_the_conduction_band_bottom_percent": {"C 2p": 70, "N 2p": 23, "H 1s": 3, "the rest": 4}, "shares_of_the_highest_filled_state_percent": {"Pt 5d": 65, "N 2p": 14, "C 2p": 7, "the rest": 14}, "shares_of_the_lowest_empty_state_percent": {"C 2p": 71, "N 2p": 22, "H 1s": 4, "the rest": 4}}, "ground_state": {"method": "r²SCAN+rVV10", "program": "our DFT code", "energy_above_hull_meV_per_atom": 191, "magnetic_order": "none"}, "run_times": {"this_property": ["Our DFT code, r²SCAN+rVV10 single point with density of states (49 atoms, 54 k-points, 468-point k-mesh for the density of states): 1.7 min on 16 vCPUs (AMD EPYC)."]}}